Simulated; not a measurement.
{"formula": "Pb2V2O5(SeO3)2", "space_group": "P-1", "property": "relaxed structure and ground state", "method": {"name": "PBEsol", "program": "VASP 6.6.1", "in_general": "The crystal is relaxed with density functional theory in VASP, a plane-wave PAW code, using PBEsol, a GGA functional, with spin. DFT starts from a learned potential's guess (PET-MAD or PET-OMat) where that lies near the starting structure, and from the starting structure too where the guess goes far. A few collinear magnetic orders are tried wherever a moment survives, and the relaxation keeps the starting symmetry unless such an order lowers it. All this is at 0 K, for perfectly ordered crystals, without zero-point energy, spin–orbit coupling, a Hubbard U or long-range dispersion forces. VASP gives the energies, forces and stresses, and our own optimiser moves the atoms and the cell, with the stress corrected for the finite cutoff.", "caveats": ["Spin–orbit coupling, which is left out, may narrow this gap. In our tests on 186 insulators with lead, pooled over methods from PBE and r²SCAN to hybrids and G₀W₀, it took 0.3 eV off the gap in the median, and up to 1.4."]}, "structure": {"cell": {"a": 6.817, "b": 7.156, "c": 9.804, "alpha": 96.83, "beta": 93.2, "gamma": 95.62}, "sites": [["Pb", "2i", 0.1291, 0.4517, 0.2545], ["Pb", "2i", 0.1737, 0.145, 0.8981], ["V", "2i", 0.3354, 0.9447, 0.2461], ["V", "2i", 0.3417, 0.8386, 0.5495], ["Se", "2i", 0.3369, 0.6597, 0.9492], ["Se", "2i", 0.3396, 0.4027, 0.5976], ["O", "2i", 0.1165, 0.7497, 0.922], ["O", "2i", 0.1215, 0.7252, 0.5306], ["O", "2i", 0.1349, 0.7832, 0.2244], ["O", "2i", 0.2269, 0.4015, 0.7478], ["O", "2i", 0.2579, 0.1244, 0.1753], ["O", "2i", 0.2714, 0.4688, 0.0373], ["O", "2i", 0.3326, 0.0252, 0.4338], ["O", "2i", 0.3652, 0.9726, 0.709], ["O", "2i", 0.4473, 0.7038, 0.3683], ["O", "2i", 0.4546, 0.8223, 0.0877], ["O", "2i", 0.468, 0.6314, 0.6226]], "relaxed_in": "PBEsol", "starting_structure": "a measured one from the Crystallography Open Database", "before_relaxation": {"space_group": "P-1", "cell": {"a": 6.832, "b": 7.181, "c": 9.857, "alpha": 96.03, "beta": 93.66, "gamma": 95.45}, "sites": [["Pb", "2i", 0.1366, 0.4492, 0.2531], ["Pb", "2i", 0.1778, 0.1435, 0.8967], ["V", "2i", 0.3343, 0.9421, 0.2479], ["V", "2i", 0.3427, 0.8411, 0.5517], ["Se", "2i", 0.3335, 0.6621, 0.953], ["Se", "2i", 0.3416, 0.403, 0.6021], ["O", "2i", 0.1173, 0.7511, 0.9223], ["O", "2i", 0.1202, 0.7345, 0.5298], ["O", "2i", 0.1332, 0.785, 0.2276], ["O", "2i", 0.2287, 0.3922, 0.7468], ["O", "2i", 0.2608, 0.1207, 0.175], ["O", "2i", 0.2685, 0.4733, 0.0389], ["O", "2i", 0.3345, 0.0283, 0.4327], ["O", "2i", 0.3615, 0.972, 0.7088], ["O", "2i", 0.4472, 0.7025, 0.3676], ["O", "2i", 0.451, 0.8193, 0.0872], ["O", "2i", 0.4632, 0.6279, 0.6275]]}}, "values": {"volume_Å3_per_atom": 13.87, "density_g_per_cm3": 5.99, "formation_energy_eV_per_atom": -1.615, "band_gap_eV": 2.37, "least_direct_gap_eV": 2.46, "magnetic_order": "none"}, "measured": ["Measured at an unlisted temperature: a = 6.832 Å, b = 7.181 Å, c = 9.857 Å, α = 96.03°, β = 93.66° and γ = 95.45° (Li et al., Inorganic Chemistry, 2010; COD 4315913). The relaxed volume is 1.2% smaller. In the measured cell, the relaxed fractional coordinates put every atom within 0.07 Å of its measured place."], "notes_on_the_results": {"notes": ["Relaxed Pb₂V₂O₅(SeO₃)₂: space group P-1, 34 atoms in the primitive cell, 13.87 Å³ per atom, 5.99 g/cm³", "Neighbours: Pb1 has 6 O at 2.40 to 2.77 Å [3 more O at 3.08 to 3.15 Å]. Pb2 has 8 O at 2.49 to 2.86 Å [1 more O at 3.35 Å]. V1 has 6 O (5 at 1.65 to 2.08 and 1 at 2.37 Å) [VO₆ octahedron, uneven bonds, angles 72 to 103°]. V2 has 6 O at 1.63 to 2.32 Å [VO₆ octahedron, uneven bonds, angles 77 to 108°]. Se1 and Se2 have 3 O at 1.70 to 1.78 Å [SeO₃ trigonal pyramid]. O1 has 1 Se at 1.71 Å and 3 Pb (1 at 2.55, 1 at 2.82 and 1 at 2.86 Å). O2 has 1 V at 1.63 Å. O3 and O5 have 1 V at 1.65 to 1.69 Å and 2 Pb at 2.42 to 2.77 Å. O4 and O6 have 1 Se at 1.70 to 1.74 Å and 2 Pb at 2.40 to 2.74 Å. O7 has 3 V (2 at 1.86 and 1 at 2.32 Å, the nearest two 116° apart). O8 has 2 V at 1.72 and 2.08 Å (107° apart) and 1 Pb at 2.59 Å. O9 has 1 Se at 1.74 Å, 2 V at 2.12 and 2.37 Å and 1 Pb at 2.77 Å. O10 has 1 Se at 1.78 Å, 1 V at 1.95 Å (Se–O–V 128°) and 1 Pb at 2.52 Å. O11 has 1 Se at 1.76 Å and 1 V at 1.97 Å (Se–O–V 118°). The shortest V–V distance is 3.06 Å, Pb–V 3.64 Å and Pb–Pb 3.80 Å.", "Formation energy: −1.615 eV per atom, from fcc Pb (space group Fm-3m), bcc V (space group Im-3m), trigonal Se (space group P3_121) and O₂ molecules.", "Magnetism: no moments survive from a start with parallel spins.", "Band gap (PBEsol): 2.37 eV, indirect, from a point near k = (0.26, 0.07, −0.42) to a point near k = (−0.4, 0.4, 0.33). The least direct gap is 2.46 eV, at a point near k = (−0.53, 0.33, 0.41). Spin–orbit coupling, which is left out, may narrow this gap. In our tests on 186 insulators with lead, pooled over methods from PBE and r²SCAN to hybrids and G₀W₀, it took 0.3 eV off the gap in the median, and up to 1.4. Here k is in the reciprocal axes of the conventional cell."]}, "run_times": {"this_calculation": ["The learned potential PET-OMat, first guess at the structure, which DFT may not use (34 atoms): 12 s on 4 vCPUs (AMD EPYC).", "VASP, PBEsol single point, 2 runs (34 atoms): 5.0 min (12 k-points, spin-polarised, light settings) and 8.2 min (60 k-points) on 32 vCPUs (AMD EPYC).", "The learned potential PET-OMat, finite-difference Hessian to precondition DFT's relaxation (34 atoms): 18 s on 4 vCPUs (AMD EPYC).", "VASP, PBEsol relaxation (34 atoms, 12 k-points, 5 steps): 13 min on 32 vCPUs (AMD EPYC).", "VASP, PBEsol single point with band energies (34 atoms, 24 k-points, bands at 212 k-points): 41 min on 32 vCPUs (AMD EPYC).", "Together these used 36 vCPU-hours."]}}